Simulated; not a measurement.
{"formula": "Tl2BiSbTe4", "space_group": "P2/m", "property": "electric field gradients and quadrupole couplings", "method": {"name": "r²SCAN+rVV10", "program": "dft", "known_error": "These runs use's own PAW data, which differ from the ground state's."}, "notes": ["Spin–orbit coupling is left out, which can move the gradients at and beside Tl, Bi, Sb and Te. In our tests it moved some heavy elements' by next to nothing, and Bi's in Bi₂Se₃ by over half.", "We haven't compared a gradient at Tl1 and Tl2 with measurement, so the known error doesn't cover it.", "The remaining notes are on the crystal's structure and ground state.", "Without spin–orbit coupling, the gap in r²SCAN+rVV10 of a compound of Pb, Bi or Po can be far wider than the real one, as it is in PbTe and Bi₂Te₃.", "With spin–orbit coupling a gap in r²SCAN+rVV10 is usually too narrow, so it needn't be nearer the real one than the gap without."], "caution": "Some of these results are doubtful; see the notes after them.", "values": {"sites": {"Tl1": {"Vzz_1e21_V_per_m2": -4.51, "asymmetry": 0.24}, "Tl2": {"Vzz_1e21_V_per_m2": -4.86, "asymmetry": 0.15}, "Bi": {"Vzz_1e21_V_per_m2": -0.99, "asymmetry": 0.93, "Vzz_axis": "at 43° to its shortest bond (to Te)", "isotope": "209Bi", "quadrupole_coupling_size_MHz": 10.1, "highest_NQR_line_MHz": 1.56}, "Sb": {"Vzz_1e21_V_per_m2": -0.82, "asymmetry": 0.82, "isotope": "121Sb", "quadrupole_coupling_size_MHz": 10.8, "highest_NQR_line_MHz": 2.94}, "Te1": {"Vzz_1e21_V_per_m2": 3.89, "asymmetry": 0.11}, "Te2": {"Vzz_1e21_V_per_m2": -3.96, "asymmetry": 0.62}}}, "structure": {"cell": {"a": 7.76, "b": 4.48, "c": 8.24, "beta": 108.25}, "sites": [["Tl", "1a", 0, 0, 0], ["Tl", "1e", 0.5, 0.5, 0], ["Bi", "1f", 0, 0.5, 0.5], ["Sb", "1g", 0.5, 0, 0.5], ["Te", "2m", 0.2461, 0, 0.7246], ["Te", "2n", 0.2642, 0.5, 0.2782]], "relaxed_in": "r²SCAN+rVV10", "starting_structure": "a calculated one from the Materials Project"}, "ground_state": {"method": "r²SCAN+rVV10", "program": "dft", "energy_above_hull_meV_per_atom": 2, "magnetic_order": "none"}, "notes_on_the_results": {"notes": ["The gradients are for atoms at rest. Vzz is the tensor's principal value of largest size. A coupling is the size of eQVzz/h, for the isotope's tabulated quadrupole moment Q (Stone, IAEA, INDC(NDS)-0833, 2021, and for Bi arXiv:2503.19488). A site's number counts its element's sites in the structure's order.", "By Löwdin's projections in the DFT code, Bi's p orbital along the axis of Vzz holds 0.85 electrons, and the two across it 0.86 each on average. These counts move charge from anions to cations, so they compare only between sites with like neighbours, and to about 0.03 electron. In our tests an imbalance of under 0.2 electron followed the gradient poorly.", "Where the asymmetry is near 1, Vzz's sign and axis say little."]}, "run_times": {"this_property": ["r²SCAN+rVV10 single point with electric field gradients (8 atoms, 1,458 k-points): 46 s on 16 vCPUs (Intel Xeon).", "r²SCAN+rVV10 single point with electric field gradients on a coarser k-mesh as a check (8 atoms, 686 k-points): 66 s on 4 vCPUs (Intel Xeon).", "r²SCAN+rVV10 single point (8 atoms, 140 k-points): 35 s on 4 vCPUs (AMD EPYC).", "Together these used 19 vCPU-minutes."]}}